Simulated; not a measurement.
{"property": "capture of carriers at a defect's level", "host": "monoclinic HfO₂", "formula": "HfO2", "space_group": "P2_1/c", "defect": "W on a site of Hf next to an interstitial O", "symbol": "W_Hf–O_i", "level": "(0/-1)", "series": ["Capture at the levels of W_Hf–O_i in monoclinic HfO₂", "Capture at the (0/-1) level of W_Hf in monoclinic HfO₂, alone and with a neighbouring defect", "Capture at the (0/-1) level of O_i in monoclinic HfO₂, alone and with a neighbouring defect"], "method": "Every value is calculated by DFT, and not measured, in our plane-wave PAW DFT code. Each is under its method's name: the screened hybrid HSE06; DD-r²SCAN, which is r²SCAN with a share of 1/ε∞ = 0.22 of unscreened exact exchange; the middle-range hybrid HISS; or plain r²SCAN, whose gap is too narrow. The cell has 144 sites, on r²SCAN's lattice, with one mean-value k-point and smooth cutoffs centred on 510 eV (HSE06 and HISS) and 540 eV (DD-r²SCAN and r²SCAN). Each charge's start came from a search of many sites, shapes and spins in r²SCAN and HSE06, on an earlier build, or from further HSE06 relaxations that bettered it. HSE06 relaxed those starts. To find two states that a downhill path joins, one charge's structure is then given the other charge and relaxed. Each method relaxed both states at those spins, and followed each along the line through the minima, with closed shells kept unpolarised. Lower electronic states were searched for at both minima's structures, and not at the other points. The points take a looser SCF tolerance than the default, which moved a test's energy by under 0.2 meV. Where the carrier leaves its orbital on the defect, the difference of the two curves is extended as a straight line. Levels have Kumagai and Oba's correction (Phys. Rev. B 89, 195205), and count from that method's own band edges. The ions beyond the cell are added, as a second vibration that a point charge displaces, to the relaxation energies, Huang–Rhys factors, light, barriers and cross-sections. Cross-sections follow Alkauskas, Yan and Van de Walle (Phys. Rev. B 90, 075202), on each method's anharmonic curves. All take HSE06's electron–phonon coupling with the bands within 26 meV of the edge, uncorrected for the cell's charge, and a point charge's Sommerfeld factor at HSE06's harmonic mean mass. That analysis is by our own code. There is no spin–orbit coupling, dispersion term, vibrational entropy or narrowing of the gap by vibrations.", "lab_check": {"result": "This kind missed most of the marks that were set before it was compared with measurements. Only its levels passed. The figures are HSE06's, mostly for Si, Ge and GaN, and no gate oxide or silicon nitride was checked.", "levels": "Passed in HSE06 and DD-r²SCAN, and missed in the other two. 55 of 57 were found, and missed by 0.13 eV on average (10% of the gap), and by up to 0.67. DD-r²SCAN's missed by 0.13, HISS's by 0.18 and r²SCAN's by 0.28. Differences within a host missed by 0.14 eV, which is 90% of their mean size, though those over 0.2 eV had the right sign in 93% of pairs. The only three in oxides (Ga₂O₃ and ZnO) were all about 0.4 eV too shallow (34 to 71% of their depth). HSE06's gaps of GaN and AlN are 8% too narrow, and the other hybrids' 5 to 16% too wide. Oxides' gaps may be further off.", "relaxation_energies": "Missed. 20 were too large by 0.17 eV on average (53% of the measured mean), as an offset and not a factor, and the other hybrids' were larger still. In GaN about 0.07 eV of that comes from how the measured ones are defined. Changes within a host were good to 28%, and those over 0.1 eV had the right sign in 96% of pairs. Ten phonon energies were 37% too low, largely as they leave out the ions beyond the cell.", "light": "Missed. All 16 energies were too low, by 0.45 eV on average (17%; DD-r²SCAN's missed by 12% and HISS's by 11%) and by up to 1.3 in ZnO, though changes over 0.2 eV within a host all had the right sign. Ten widths in GaN were within 11% on average, but their order was unreliable.", "cross_sections": "Missed badly. 30 of 44 got a value. The 16 that release under three times their relaxation energy were off by a median factor of 10, and by up to 10⁵. The other 14 were off by a median factor of about 6,000, and by up to 10¹⁰ or more, nearly all too low, as were all 7 at attractive centres.", "barriers": "Missed. The cross-sections' own had a value for only 11, which missed by 0.02 eV on average, or as much as their size. Of the 16 classical barriers on the curves, 8 were under 0.1 eV, and the rest were 0.12 to 2.3 eV. So a high barrier or a small cross-section here doesn't show that the real capture is slow."}, "known_error": "A random sample, of 69 levels of 25 defects, was repeated in HSE06 in a cell about twice as large, at one k-point. In gaps over 2 eV the levels moved by 0.3% of the gap on average, the relaxation energies by 1.5% of their mean and the barriers by 5% of theirs. In narrower gaps those were 1.3%, 7% and 27%, the last mostly in a few cases. Cross-sections typically moved under twofold, but at worst by over 10⁵ (in Ge). By the later, fuller set of those repeats, about one in nine distances between the minima, and one in seven Huang–Rhys factors, moved by 10% or more. Searching 26 crossings in all coordinates changed their barriers by about 20% of their mean, and lowered 5 by over 0.1 eV. In a small cell, VASP's HSE06 repeated 172 sums of the two relaxation energies to 0.3% of their mean in the wider gaps, and to 0.5% in the narrower. In one more it ended in another electronic state, and was 55% higher. A barrier that rests on an extended curve is rough. Searching 61 defects again, with three times the random moves, found a lower state at 7 of their 183 stable charges (4%).", "definitions": "Q is the mass-weighted distance along the straight line from the higher charge's minimum (x = 0) to the lower's (x = 1). A charge's relaxation energy is its energy at the other's structure above its own minimum. Its phonon energy is from the cell's curvature along Q about that minimum, and its Huang–Rhys factor counts the phonons in its relaxation. A barrier on the curves is the least classical energy at which the two states meet, with the carrier at its band's edge. Tunnelling or a crossing off the line can make a real activation energy far lower, and a repulsive centre's field adds to it. Marcus's is (released − λ)²/4λ, for the mean relaxation energy λ, where the two are within twofold. A capture is inverted if it releases more than the final charge's relaxation energy. Light's energies are vertical ones, between the level and that band's edge. They're given where they lie in the gap and both charges keep the carrier on the defect, and don't show that it glows. A width is at half height, for a Gaussian. It takes one vibration along the line for all those in the cell, and so is narrower than they would give wherever soft and stiff ones both take part. A cross-section is for direct capture by many phonons alone, into one final structure, and is the coefficient over √(3kT/m), with the density-of-states mass. It leaves out capture through excited or hydrogen-like states, other vibrations, Auger capture and light, so a real one can be far larger. The carrier is taken to be in its band, though many oxides trap holes by themselves. A host's atom between the sites, with an empty site beside it, has sometimes just swung aside by about 1 Å, with its bonds whole. A small v is a vacancy.", "notes_with_values_in_HSE06_unless_they_name_another_method": ["In this host HSE06 traps a hole with no defect, about 0.11 eV from its band's edge. So a defect binds one only by as much as its level is deeper than that."], "band_gap_eV": {"HSE06": 5.72, "DD-r²SCAN": 6.58, "HISS": 6.58, "r²SCAN": 4.59}, "level_above_valence_band_eV": {"HSE06": 3.32, "DD-r²SCAN": 3.64, "HISS": 3.66, "r²SCAN": 2.7}, "distance_between_the_minima_u½Å": {"HSE06": 2.76, "DD-r²SCAN": 2.83, "HISS": 2.79, "r²SCAN": 2.62}, "longest_move_of_an_atom_Å": {"HSE06": 0.14, "DD-r²SCAN": 0.16, "HISS": 0.15, "r²SCAN": 0.13}, "part_of_each_relaxation_energy_from_ions_beyond_the_cell_eV": 0.28, "states": [{"charge": 0, "net_spin_μB": 0, "structure_in_HSE06": "One O lies between the sites, with 1 W at 1.95 Å, 2 Hf at 2.23 to 2.28 Å and 8 O at 2.24 to 2.87 Å. One W lies on a 7-fold site of Hf, with 8 O at 1.85 to 2.49 Å. Those two atoms are 1.95 Å apart. Of the host's other atoms, these have drawn together: O–Hf from 3.73 to 2.81 Å.", "relaxation_energy_eV": {"HSE06": 0.92, "DD-r²SCAN": 0.96, "HISS": 0.99, "r²SCAN": 0.85}, "phonon_energy_meV": {"HSE06": 27, "DD-r²SCAN": 27, "HISS": 28, "r²SCAN": 27}, "Huang_Rhys_factor": {"HSE06": 27.0, "DD-r²SCAN": 28.0, "HISS": 28.0, "r²SCAN": 24.0}}, {"charge": -1, "net_spin_μB": 1, "structure_in_HSE06": "One O lies between the sites, with 1 W at 2.01 Å, 2 Hf at 2.15 to 2.22 Å and 6 O at 2.27 to 2.75 Å. One W lies on a 7-fold site of Hf, with 8 O at 1.96 to 2.33 Å. Those two atoms are 2.01 Å apart. Of the host's other atoms, these have drawn together: O–Hf from 3.73 to 2.83 Å.", "relaxation_energy_eV": {"HSE06": 0.97, "DD-r²SCAN": 1.02, "HISS": 1.06, "r²SCAN": 0.89}, "phonon_energy_meV": {"HSE06": 28, "DD-r²SCAN": 28, "HISS": 29, "r²SCAN": 27}, "Huang_Rhys_factor": {"HSE06": 28.0, "DD-r²SCAN": 30.0, "HISS": 30.0, "r²SCAN": 26.0}}], "electron_capture": {"reaction": "W_Hf–O_i(0) + e⁻ → W_Hf–O_i(-1)", "centre": "neutral", "energy_released_eV": {"HSE06": 2.4, "DD-r²SCAN": 2.94, "HISS": 2.91, "r²SCAN": 1.88}, "barrier_rests_on_an_extended_curve_in": "r²SCAN", "Marcus's_barrier_eV": {"HSE06": 0.56, "DD-r²SCAN": 0.96, "HISS": 0.86, "r²SCAN": 0.29}, "emitted_light_eV": {"HSE06": 1.43, "DD-r²SCAN": 1.92, "HISS": 1.85, "r²SCAN": 0.99}, "its_width_at_0_K_eV": {"HSE06": 0.49, "DD-r²SCAN": 0.5, "HISS": 0.51, "r²SCAN": 0.47}, "absorbed_light_that_frees_the_carrier_eV": {"HSE06": 3.32, "DD-r²SCAN": 3.89, "HISS": 3.9, "r²SCAN": 2.73}, "doubts_on_the_cross_section": "The coupling along the line is very weak, as it is where symmetry forbids it, so other vibrations, or a band just past the edge, may carry the capture.", "direct_multiphonon_cross_section_at_300_K_cm²": {"HSE06": 3.1e-23, "DD-r²SCAN": "under 1e-24", "HISS": "under 1e-24", "r²SCAN": 7e-21}, "in_HSE06": {"coupling_eV_per_u½Å": 0.0004, "coupling_taken_at": "W_Hf–O_i(-1)", "Sommerfeld_factor_at_300_K": 1.0, "coefficient_at_300_K_cm³_per_s": 2.9e-16, "cross_section_cm²": {"150 K": 4.1e-24, "450 K": 2.2e-22}, "its_activation_energy_near_300_K_eV": 0.11}}, "hole_capture": {"reaction": "W_Hf–O_i(-1) + h⁺ → W_Hf–O_i(0)", "centre": "attractive", "energy_released_eV": {"HSE06": 3.32, "DD-r²SCAN": 3.64, "HISS": 3.66, "r²SCAN": 2.7}, "barrier_on_the_curves_eV": {"DD-r²SCAN": "over 2.5"}, "Marcus's_barrier_eV": {"HSE06": 1.48, "DD-r²SCAN": 1.78, "HISS": 1.69, "r²SCAN": 0.96}, "emitted_light_eV": {"HSE06": 2.4, "DD-r²SCAN": 2.69, "HISS": 2.67, "r²SCAN": 1.85}, "its_width_at_0_K_eV": {"HSE06": 0.46, "DD-r²SCAN": 0.47, "HISS": 0.48, "r²SCAN": 0.45}, "absorbed_light_that_frees_the_carrier_eV": {"HSE06": 4.29, "DD-r²SCAN": 4.66, "HISS": 4.73, "r²SCAN": 3.6}, "doubts_on_the_cross_section": "In HSE06 the capture releases over three times its relaxation energy, where one vibration gives far too little, and other routes usually take over. An attractive centre often captures much faster through its hydrogen-like states.", "direct_multiphonon_cross_section_at_300_K_cm²": {"HSE06": "under 1e-24", "DD-r²SCAN": "under 1e-24", "HISS": "under 1e-24", "r²SCAN": 2.5e-23}, "in_HSE06": {"coupling_eV_per_u½Å": 0.012, "coupling_taken_at": "W_Hf–O_i(0)", "Sommerfeld_factor_at_300_K": 15.0}}, "agreement_between_methods": {"the_level_lies": {"in the gap's upper half": "HSE06, DD-r²SCAN, HISS and r²SCAN"}, "the_lower_barrier_on_the_curves_is": {"the electron's": "HSE06, DD-r²SCAN, HISS and r²SCAN"}, "the_electron's_capture_is": {"inverted": "HSE06, DD-r²SCAN, HISS and r²SCAN"}, "the_hole's_capture_is": {"inverted": "HSE06, DD-r²SCAN, HISS and r²SCAN"}, "range_of_λ_among_the_hybrids_as_percent_of_its_mean": 8}, "atoms_in_HSE06": {"orbital_that_takes_the_carrier": "By Löwdin's projections at x = 0.5 and one k-point, which can make like atoms differ, it has 68% on W1 (mostly d) and 6% on O3 (mostly p), and 1% on the half of the atoms that is furthest from the defect.", "bonds_and_near_distances_that_change_most_Å_from_0_to_-1": ["O8–W1 2.487 → 2.328", "Hf1–O13 2.294 → 2.443", "Hf1–O2 2.353 → 2.205", "Hf3–O6 2.424 → 2.276", "Hf1–O12 2.296 → 2.411", "O2–W1 1.853 → 1.961"], "columns": "atom | place at x = 0, in Å from the defect's middle | move to x = 1, in Å | moments at x = 0 and 1, in μB | Bader charges likewise", "nearest_atoms": ["W1 | 0.24 0.92 0.20 | 0.08 0.03 -0.04 | 0.00 0.77 | 3.17 2.83", "O2 | -0.98 0.36 1.48 | 0.01 -0.07 0.01 | 0.00 0.03 | -1.18 -1.26", "O3 | -1.12 2.21 -0.12 | -0.05 0.03 -0.01 | 0.00 0.04 | -1.23 -1.29", "O5 | 1.97 0.10 -0.63 | 0.04 -0.06 -0.07 | 0.00 0.01 | -1.34 -1.35", "O6 | 1.07 2.38 1.53 | -0.03 0.10 0.10 | 0.00 0.02 | -1.35 -1.37", "Hf1 | -2.25 -1.42 0.61 | 0.10 0.07 0.00 | 0.00 0.01 | 2.78 2.77", "O7 | 1.49 -0.01 1.85 | 0.02 0.03 -0.02 | 0.00 0.01 | -1.36 -1.37", "Hf2 | 0.79 -1.07 -2.23 | -0.01 0.00 0.00 | 0.00 0.01 | 2.78 2.77", "O8 | 1.55 2.68 -0.98 | -0.05 -0.05 0.05 | 0.00 0.01 | -1.36 -1.37", "O9 | -1.36 -3.17 0.01 | 0.00 0.00 0.01 | 0.00 0.00 | -1.34 -1.34", "O10 | 1.61 -2.56 -0.95 | 0.00 -0.03 -0.01 | 0.00 0.00 | -1.40 -1.40", "O11 | -0.88 -2.15 -2.61 | -0.01 -0.02 -0.02 | 0.00 0.00 | -1.36 -1.36", "O12 | -3.54 -2.49 -0.96 | -0.01 -0.01 -0.01 | 0.00 0.00 | -1.41 -1.41", "Hf3 | 0.00 4.10 2.86 | 0.01 -0.01 0.00 | 0.00 0.00 | 2.76 2.76", "O13 | -3.94 -2.59 1.64 | -0.03 -0.01 0.03 | 0.00 0.00 | -1.41 -1.41"]}, "curves_in_HSE06": {"columns": "x | Q in u½Å | the cell's energy in eV above its own minimum, of W_Hf–O_i(0) | of W_Hf–O_i(-1). Brackets mark a point that the curve leaves out, as one charge's electrons are changing their state there or before it, and a dash one that wasn't obtained.", "points": ["-1.81 | -5.00 | 2.624 | –", "-1.37 | -3.77 | 1.420 | (3.899)", "-0.92 | -2.54 | 0.617 | 2.575", "-0.46 | -1.28 | 0.149 | 1.483", "0.00 | 0.00 | 0.000 | 0.690", "0.25 | 0.69 | 0.041 | 0.388", "0.50 | 1.38 | 0.163 | 0.172", "0.75 | 2.07 | 0.362 | 0.043", "1.00 | 2.76 | 0.636 | 0.000", "1.45 | 4.01 | 1.318 | 0.142", "1.92 | 5.32 | 2.298 | 0.607", "2.40 | 6.62 | 3.556 | 1.412", "2.87 | 7.94 | 5.158 | 2.619"]}, "host_crystal": {"primitive_cell_Å": ["5.1136 0.0000 -0.0068", "0.0000 5.1816 0.0000", "-0.8647 0.0000 5.2237"], "supercell_matrix": [[-1, 2, -1], [1, 2, 1], [2, -1, -1]], "nearest_image_Å": 12.4, "means_over_directions_in_r²SCAN": {"optical_permittivity": 4.55, "static_permittivity": 17.6, "mean_longitudinal_optical_phonon_meV": 83}, "masses_of_one_band_and_valley_in_HSE06": {"electron": {"density_of_states": 1.6, "harmonic_mean": 1.3}, "hole": {"density_of_states": 3.1, "harmonic_mean": 2.7}}}, "run_times": ["HSE06 relaxation and search for lower electronic states in our DFT code, 3 runs (145 atoms): 31 to 36 s each on one H100.", "HSE06 in our DFT code: both charges' relaxations, the points of both curves, and the searches for lower electronic states (145 atoms): 238 s on one H100.", "HSE06 relaxation of the perfect supercell, and band edges in the primitive cell, in our DFT code (144 atoms): 19 s on one H200.", "HSE06 electron–phonon couplings with the band edges in our DFT code (145 atoms): 169 s on one H100.", "DD-r²SCAN in our DFT code: both charges' relaxations, the points of both curves, and the searches for lower electronic states (145 atoms): 302 s on one H100.", "DD-r²SCAN relaxation of the perfect supercell, and band edges in the primitive cell, in our DFT code (144 atoms): 17 s on one H200.", "HISS in our DFT code: both charges' relaxations, the points of both curves, and the searches for lower electronic states (145 atoms): 308 s on one H100.", "HISS relaxation of the perfect supercell, and band edges in the primitive cell, in our DFT code (144 atoms): 49 s on one H200.", "r²SCAN in our DFT code: both charges' relaxations, the points of both curves, and the searches for lower electronic states (145 atoms): 1,236 s on 32 vCPUs (AMD EPYC 9755).", "r²SCAN relaxation of the perfect supercell, and band edges in the primitive cell, in our DFT code (144 atoms): 20 s on 32 vCPUs (AMD EPYC)."]}